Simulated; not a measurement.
{"formula": "Ca5MnO6", "space_group": "C2/m", "property": "surface energy and band edges", "of": {"face": "(1 0 1)", "termination": "Ca5MnO6, with Ca5MnO6 at 2.37 Å beneath it as cut"}, "method": {"name": "r²SCAN+U (U = 1.7 eV on Mn) on a slab, with HSE06 for the band edges that are marked so", "program": "dft", "known_error": "Magnets with a gap are untested, and on ten faces of other crystals ionisation energies were on average 0.8 eV too low in r²SCAN and 0.4 eV off in HSE06, and up to 1.7 and 1.1 too low. No slab in those tests had a U."}, "notes": ["The slab was started in the crystal's magnetic order, and no other was tried at the face.", "The band edges are the crystal's own, and leave out the face's states in the gap.", "The moments are sizes, for each element's outermost atoms, however deep those lie. Each is within a sphere whose radius is about 0.4 of its atom's shortest bond, so a change in that bond at the face changes the value by that alone.", "The cut breaks 14.9 Ca–O (2.35 to 2.40 Å) and 3.0 Mn–O (2.34 Å) bonds per nm², for the two new faces together.", "With a U, the d or f electrons at a face may have several states, and no other was sought.", "The slab is bare and stoichiometric. A learned potential (PET-OMat) chose its cut and starting positions, from which r²SCAN+U relaxed it, with its middle held. A reconstruction may have been missed.", "The remaining notes are on the crystal's structure and ground state.", "In our tests on oxides of divalent Mn or Ni, the gap in r²SCAN with a U was mostly too narrow, by up to 1.8 eV.", "r²SCAN+U can choose the wrong magnetic order, or give one to a crystal that really has none."], "caution": "Some of these results are doubtful; see the notes after them.", "values": {"surface_energy_J_per_m2": 0.77, "ionisation_energy_eV": 3.63, "electron_affinity_eV": 0.17, "ionisation_energy_hse06_eV": 4.16, "electron_affinity_hse06_eV": -0.28, "gap_at_face_eV": 2.41, "filled_surface_states_above_valence_top_eV": 0.31, "empty_surface_states_below_conduction_bottom_eV": 0.74, "tensile_surface_stress_averaged_over_directions_N_per_m": 2.2, "outer_atoms_move_out_from_slab_middle_A": {"O": -0.05, "Ca": -0.01, "Mn": -0.19}, "moment_within_spheres_of_topmost_atoms_μB": {"Mn": 4.24}, "their_moment_within_spheres_in_the_crystal_μB": {"Mn": 4.35}}, "structure": {"cell": {"a": 17.358, "b": 3.354, "c": 5.802, "beta": 109.39}, "sites": [["Ca", "2a", 0, 0, 0], ["Ca", "4i", 0.1647, 0, 0.8299], ["Ca", "4i", 0.335, 0, 0.6657], ["Mn", "2d", 0, 0.5, 0.5], ["O", "4i", 0.0793, 0, 0.4197], ["O", "4i", 0.2491, 0, 0.2521], ["O", "4i", 0.418, 0, 0.0893]], "relaxed_in": "r²SCAN+U (U = 1.7 eV on Mn)", "starting_structure": "a calculated one from the Materials Project", "slab": {"atoms": 192, "thickness_A": 19.0, "surface_cell": {"a": 6.71, "b": 20.32, "gamma": 80.5}}}, "ground_state": {"method": "r²SCAN+U", "program": "dft", "energy_above_hull_meV_per_atom": 16, "magnetic_order": "antiferromagnetic"}, "notes_on_the_results": {"notes": ["The lowest of the face's empty states lies only 0.91 eV under the vacuum level, and so may reach well outside the face."]}, "run_times": {"this_property": ["The learned potential PET-OMat, first guess at the structure, which DFT may not use (24 atoms): 9 s on 4 vCPUs (Intel Xeon).", "The learned potential PET-OMat, screening and relaxations of candidate slabs, 5 runs: from 11 s (at most 96 atoms) to 5.0 min (at most 96 atoms, 12 faces) on 16 vCPUs (Intel Xeon), summing to 8.6 min.", "r²SCAN+U relaxation in a fixed cell, 6 runs (spin-polarised, cell with vacuum): from 65 s (120 atoms, 3 k-points, 5 steps) to 4.8 min (120 atoms, 6 k-points, 4 steps) on 16 vCPUs, summing to 17 min.", "r²SCAN+U single point, 12 runs (spin-polarised): from 14 s (24 atoms, 33 k-points) to 6.2 min (120 atoms, 6 k-points, cell with vacuum) on 16 vCPUs, summing to 18 min.", "r²SCAN+U single point with band energies, 4 runs (spin-polarised): from 10 s (24 atoms, 24 k-points, bands at 1 k-point) to 9.0 min (192 atoms, 4 k-points, bands at 14 k-points, cell with vacuum) on 16 vCPUs (AMD EPYC), summing to 22 min.", "HSE06 single point with band energies (24 atoms, 24 k-points, bands at 2 k-points, spin-polarised): 43 s on 16 vCPUs (AMD EPYC).", "HSE06 single point, 3 runs (2 k-points, spin-polarised, cell with vacuum): from 95 s (72 atoms) to 4.8 min (120 atoms) on 16 vCPUs (AMD EPYC), summing to 11 min.", "Together these used 21 vCPU-hours.", "These runs were for 3 cuts of its faces together."]}}